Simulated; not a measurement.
{"formula": "TiSe", "space_group": "P6_3/mmc", "property": "optical response and colour of a metal", "method": {"name": "r²SCAN", "program": "dft", "known_error": "In our tests on 21 metals, its reflectance near 633 nm missed the measured one by 4 percentage points in the median, but by 19 to 28 in copper, TiN and AuAl₂, and in an earlier test by 38 in VN."}, "notes": ["The spectrum is that of independent particles, without local fields or spin–orbit coupling. The free electrons' damping isn't calculated, but taken as 0.1 eV. The transitions between bands are smeared by 0.1 eV, and their lifetimes, which would smooth peaks and dips, are left out.", "A reflectance is a flat surface's at normal incidence, and the colour is that of its mirror reflection in daylight. They and ε are means over polarisations. The film is free-standing and has that mean ε, and the sunlight is AM1.5G. The sphere is far smaller than the wavelength, and a value for a range is a mean over photon energy.", "These are the figures of the magnetic order that is given, and can change much with that order. The plasma energy and colour can be far off if the moments are false. Its magnetic order, with its orbitals, has less symmetry than the structure, and so adds to any difference between polarisations. Domains, or warmth, would average that part out.", "The lowest plasmon is taken as the first energy at which ε₁ rises through zero with an ε₂ under 2, or under 5 if that zero is sharp. The strongest peak of energy loss can lie far higher. Over 8 eV ε₁ often grazes zero, so the plasmon can be many eV wide, and another zero could have counted. Its energy hasn't been tested against measurement.", "The remaining notes are on the crystal's structure and ground state.", "A real form can lie above another if it is made at high pressure or temperature. DFT can also misrank two forms, as r²SCAN puts rutile above anatase, and hcp Co above bcc.", "A non-collinear magnetic order, of which none was calculated, may be lower.", "Without a U, r²SCAN can turn an insulating sulfide or selenide with moments into a metal, as r²SCAN did GaV₄S₈ in our tests, though most such metals had no gap in HSE06 either."], "caution": "The crystal's structure or ground state is in some doubt; see the notes after the results.", "structure": {"cell": {"a": 3.549, "c": 6.62}, "sites": [["Ti", "2a", 0, 0, 0], ["Se", "2c", "1/3", "2/3", 0.25]], "relaxed_in": "r²SCAN", "starting_structure": "a measured one from the Crystallography Open Database"}, "values": {"unscreened_plasma_energy_of_free_electrons_eV": 2.07, "polarisation_of_plasmon_and_onset": "none, as they are those of the mean ε", "lowest_plasmon_eV": 20.43, "interband_onset_eV": null, "reflectance_percent": {"450 nm": 34, "550 nm": 41, "633 nm": 47, "650 nm": 48}, "permittivity_at_633_nm": {"ε1": -1.4, "ε2": 11}, "interband_ε2": {"0.5 eV": 40, "0.75 eV": 32, "1 eV": 29, "1.25 eV": 25, "1.5 eV": 17, "2 eV": 11, "3 eV": 6.6, "5 eV": 6.3}, "plasmonic_quality_−ε1/ε2_at_633_nm": 0.12, "colour_CIELAB": {"L*": 70, "a*": 2, "b*": 9, "C*": 9}, "sunlight_absorbed_by_an_opaque_piece_percent": 51, "daylight_through_a_10_nm_film_percent": 42, "width_of_hyperbolic_range_eV": null, "absorption_of_a_small_sphere_in_water_um2_per_um3": {"400 to 700 nm": 24, "700 to 1350 nm": 7.2}, "mean_interband_ε2_from_800_to_2500_nm": 28}, "ground_state": {"method": "r²SCAN", "program": "dft", "energy_above_hull_meV_per_atom": 34, "magnetic_order": "antiferromagnetic"}, "notes_on_the_results": {"notes": ["The free electrons' plasma energy is 2.07 eV (2.0 across c and 2.1 along c). The mean ε₁ first rises through zero at 0.48 eV, but with an ε₂ of 45 that is too damped to count as a plasmon. The lowest zero that is sharp, or has little loss, is the plasmon at 20.43 eV.", "Up to 8 eV, the mean ε₂ of the transitions between bands has local peaks of 7.7 at 4.3 eV and 8.9 at 6.7 eV. It is already over 1 at 0.3 eV, the lowest energy that is looked at, so no onset is given. A clear window, in which it stays under 1 just above the plasmon, is looked for only where the plasmon lies under 5 eV.", "At 633 nm, by axis, ε is −1.5 + 11i across c and −1.1 + 11i along c. Depending on the polarisation, the reflectance runs from 42 to 53%, a contrast of 11 points.", "Between 0.5 and 5 eV, a small sphere of it in water absorbs with its most prominent peak at 3.08 eV, where its cross-section for each volume is 33 μm² per μm³ and ε is 0.05 + 6.8i for the polarisation that absorbs most. The sphere's plasmon needs ε₁ near −3.5 and a small ε₂.", "From 1.75 eV to 2.58 eV, ε₁ is negative for one polarisation and positive for another, and that is the widest of several such stretches. But to count as hyperbolic it has to be larger in size than ε₂ in both, and no such range is 0.05 eV wide. Within that stretch it comes nearest at 2.15 eV, where ε is 0.24 + 9.7i across c and 0.17 + 10i along c.", "The order of its spins splits polarisations that the structure makes alike, so its contrast between polarisations and any hyperbolic range may owe something to that order, and aren't given as values.", "The remaining notes are on the crystal's structure and ground state.", "Its volume ends 6% larger and its cell's c ends 6% longer than in the measured structure from which it began, which is beyond the usual error.", "The crystal lies 34 meV per atom above another structure of this formula, one built by analogy with a form of TiS, in space group P-6m2.", "Only some starts reach its moments, and DFT often gives such a metal moments that the real one lacks, so this one's may not be real.", "In its magnetic order, a distortion strains the crystal by up to 0.4%, which is averaged out in the structure that is given."]}, "run_times": {"this_property": ["r²SCAN single point with independent-particle optics (8 atoms, 2,000 k-points, 63 empty bands, spin-polarised): 44 min on 16 vCPUs (Intel Xeon)."]}}